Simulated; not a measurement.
{"property": "capture of carriers at a defect's level", "host": "Hf₀.₅Zr₀.₅O₂ in hafnia's polar orthorhombic form, with Hf and Zr in alternate (001) planes", "formula": "HfZrO4", "space_group": "Pc", "defect": "C on a site of O next to Y on a site of Hf", "symbol": "C_O–Y_Hf", "level": "(+3/+2)", "lies_on": "site 3 of O's 4 kinds (2 Hf and 2 Zr at a mean 2.19 Å in the crystal)", "method": "Every value is calculated by DFT, and not measured, in our plane-wave PAW DFT code. Each is under its method's name: the screened hybrid HSE06; DD-r²SCAN, which is r²SCAN with a share of 1/ε∞ = 0.205 of unscreened exact exchange; the middle-range hybrid HISS; or plain r²SCAN, whose gap is too narrow. The cell has 144 sites, on r²SCAN's lattice, with one mean-value k-point and smooth cutoffs centred on 510 eV (HSE06 and HISS) and 540 eV (DD-r²SCAN and r²SCAN). Each charge's start came from a search of many sites, shapes and spins in r²SCAN and HSE06, on an earlier build. HSE06 relaxed those starts. To find two states that a downhill path joins, one charge's structure is then given the other charge and relaxed. Each method relaxed both states at those spins, and followed each along the line through the minima, with closed shells kept unpolarised. Lower electronic states were searched for at both minima's structures, and not at the other points. The points take a looser SCF tolerance than the default, which moved a test's energy by under 0.2 meV. Where the carrier leaves its orbital on the defect, the difference of the two curves is extended as a straight line. Levels have Kumagai and Oba's correction (Phys. Rev. B 89, 195205), and count from that method's own band edges. The ions beyond the cell are added, as a second vibration that a point charge displaces, to the relaxation energies, Huang–Rhys factors, light, barriers and cross-sections. Cross-sections follow Alkauskas, Yan and Van de Walle (Phys. Rev. B 90, 075202), on each method's anharmonic curves. All take HSE06's electron–phonon coupling with the bands within 26 meV of the edge, uncorrected for the cell's charge, and a point charge's Sommerfeld factor at HSE06's harmonic mean mass. That analysis is by our own code. There is no spin–orbit coupling, dispersion term, vibrational entropy or narrowing of the gap by vibrations.", "lab_check": {"result": "This kind missed most of the marks that were set before it was compared with measurements. Only its levels passed. The figures are HSE06's, mostly for Si, Ge and GaN, and no gate oxide or silicon nitride was checked.", "levels": "Passed in HSE06 and DD-r²SCAN, and missed in the other two. 55 of 57 were found, and missed by 0.13 eV on average (10% of the gap), and by up to 0.67. DD-r²SCAN's missed by 0.13, HISS's by 0.18 and r²SCAN's by 0.28. Differences within a host missed by 0.14 eV, which is 90% of their mean size, though those over 0.2 eV had the right sign in 93% of pairs. The only three in oxides (Ga₂O₃ and ZnO) were all about 0.4 eV too shallow (34 to 71% of their depth). HSE06's gaps of GaN and AlN are 8% too narrow, and the other hybrids' 5 to 16% too wide. Oxides' gaps may be further off.", "relaxation_energies": "Missed. 20 were too large by 0.17 eV on average (53% of the measured mean), as an offset and not a factor, and the other hybrids' were larger still. In GaN about 0.07 eV of that comes from how the measured ones are defined. Changes within a host were good to 28%, and those over 0.1 eV had the right sign in 96% of pairs. Ten phonon energies were 37% too low, largely as they leave out the ions beyond the cell.", "light": "Missed. All 16 energies were too low, by 0.45 eV on average (17%; DD-r²SCAN's missed by 12% and HISS's by 11%) and by up to 1.3 in ZnO, though changes over 0.2 eV within a host all had the right sign. Ten widths in GaN were within 11% on average, but their order was unreliable.", "cross_sections": "Missed badly. 30 of 44 got a value. The 16 that release under three times their relaxation energy were off by a median factor of 10, and by up to 10⁵. The other 14 were off by a median factor of about 6,000, and by up to 10¹⁰ or more, nearly all too low, as were all 7 at attractive centres.", "barriers": "Missed. The cross-sections' own had a value for only 11, which missed by 0.02 eV on average, or as much as their size. Of the 16 classical barriers on the curves, 8 were under 0.1 eV, and the rest were 0.12 to 2.3 eV. So a high barrier or a small cross-section here doesn't show that the real capture is slow."}, "known_error": "A random sample, of 69 levels of 25 defects, was repeated in HSE06 in a cell about twice as large, at one k-point. In gaps over 2 eV the levels moved by 0.3% of the gap on average, the relaxation energies by 1.5% of their mean and the barriers by 5% of theirs. In narrower gaps those were 1.3%, 7% and 27%, the last mostly in a few cases. Cross-sections typically moved under twofold, but at worst by over 10⁵ (in Ge). By the later, fuller set of those repeats, about one in nine distances between the minima, and one in seven Huang–Rhys factors, moved by 10% or more. Searching 26 crossings in all coordinates changed their barriers by about 20% of their mean, and lowered 5 by over 0.1 eV. In a small cell, VASP's HSE06 repeated 172 sums of the two relaxation energies to 0.3% of their mean in the wider gaps, and to 0.5% in the narrower. In one more it ended in another electronic state, and was 55% higher. A barrier that rests on an extended curve is rough. Searching 61 defects again, with three times the random moves, found a lower state at 7 of their 183 stable charges (4%).", "definitions": "Q is the mass-weighted distance along the straight line from the higher charge's minimum (x = 0) to the lower's (x = 1). A charge's relaxation energy is its energy at the other's structure above its own minimum. Its phonon energy is from the cell's curvature along Q about that minimum, and its Huang–Rhys factor counts the phonons in its relaxation. A barrier on the curves is the least classical energy at which the two states meet, with the carrier at its band's edge. Tunnelling or a crossing off the line can make a real activation energy far lower, and a repulsive centre's field adds to it. Marcus's is (released − λ)²/4λ, for the mean relaxation energy λ, where the two are within twofold. A capture is inverted if it releases more than the final charge's relaxation energy. Light's energies are vertical ones, between the level and that band's edge. They're given where they lie in the gap and both charges keep the carrier on the defect, and don't show that it glows. A width is at half height, for a Gaussian. It takes one vibration along the line for all those in the cell, and so is narrower than they would give wherever soft and stiff ones both take part. A cross-section is for direct capture by many phonons alone, into one final structure, and is the coefficient over √(3kT/m), with the density-of-states mass. It leaves out capture through excited or hydrogen-like states, other vibrations, Auger capture and light, so a real one can be far larger. The carrier is taken to be in its band, though many oxides trap holes by themselves. A host's atom between the sites, with an empty site beside it, has sometimes just swung aside by about 1 Å, with its bonds whole. A small v is a vacancy.", "notes_with_values_in_HSE06_unless_they_name_another_method": ["In this host HSE06 traps a hole with no defect, about 0.35 eV from its band's edge. So a defect binds one only by as much as its level is deeper than that.", "Some of these results are doubtful; see the notes after them."], "band_gap_eV": {"HSE06": 5.62, "DD-r²SCAN": 6.33, "HISS": 6.49, "r²SCAN": 4.47}, "level_above_valence_band_eV": {"HSE06": 4.48, "DD-r²SCAN": 4.84, "HISS": 5.15, "r²SCAN": 3.67}, "distance_between_the_minima_u½Å": {"HSE06": 4.19, "DD-r²SCAN": 4.12, "HISS": 4.07, "r²SCAN": 4.1}, "longest_move_of_an_atom_Å": {"HSE06": 0.29, "DD-r²SCAN": 0.29, "HISS": 0.29, "r²SCAN": 0.29}, "part_of_each_relaxation_energy_from_ions_beyond_the_cell_eV": 0.29, "states": [{"charge": 3, "net_spin_μB": 0, "structure_in_HSE06": "One O lies between the sites, with 1 C at 1.40 Å, 1 Hf at 2.12 Å, 3 O at 2.27 to 2.70 Å, 1 Y at 2.36 Å and 1 Zr at 2.69 Å. One C lies between the sites, with 3 O at 1.40 to 1.45 Å, 1 Zr at 2.23 Å and 2 Hf at 2.57 to 2.76 Å. One Y lies 0.37 Å from a 7-fold site of Hf, with 7 O at 2.09 to 2.60 Å. A 4-fold site of O is empty, 1.11 Å from the O, 2.50 Å from the C and 2.40 Å from the Y. A 4-fold site of O is empty, 1.67 Å from the O, 1.49 Å from the C and 2.50 Å from the Y. The two empty sites are 2.53 Å apart. Of the host's other atoms, these have drawn together: Zr–O from 3.23 to 2.40 Å.", "relaxation_energy_eV": {"HSE06": 1.31, "DD-r²SCAN": 1.34, "HISS": 1.38, "r²SCAN": 1.22}, "phonon_energy_meV": {"HSE06": 24, "DD-r²SCAN": 25, "HISS": 26, "r²SCAN": 24}, "Huang_Rhys_factor": {"HSE06": 45.0, "DD-r²SCAN": 46.0, "HISS": 46.0, "r²SCAN": 43.0}}, {"charge": 2, "net_spin_μB": 1, "structure_in_HSE06": "One O lies between the sites, with 1 C at 1.38 Å, 1 Hf at 2.08 Å, 2 O at 2.24 to 2.33 Å, 1 Y at 2.31 Å and 1 Zr at 2.84 Å. One C lies between the sites, with 3 O at 1.38 to 1.44 Å, 1 Zr at 2.19 Å and 2 Hf at 2.61 to 2.73 Å. One Y lies 0.33 Å from a 7-fold site of Hf, with 7 O at 2.10 to 2.70 Å. A 4-fold site of O is empty, 1.30 Å from the O, 2.64 Å from the C and 2.38 Å from the Y. A 4-fold site of O is empty, 1.49 Å from the O, 1.53 Å from the C and 2.47 Å from the Y. The two empty sites are 2.53 Å apart.", "relaxation_is_a_rough_one_from_an_extended_curve_in": "HSE06, DD-r²SCAN, HISS and r²SCAN", "relaxation_energy_eV": {"HSE06": 1.07, "DD-r²SCAN": 1.15, "HISS": 1.21, "r²SCAN": 1.03}, "phonon_energy_meV": {"HSE06": 22, "DD-r²SCAN": 23, "HISS": 24, "r²SCAN": 21}, "Huang_Rhys_factor": {"HSE06": 38.0, "DD-r²SCAN": 41.0, "HISS": 42.0, "r²SCAN": 38.0}}], "electron_capture": {"reaction": "C_O–Y_Hf(+3) + e⁻ → C_O–Y_Hf(+2)", "centre": "attractive", "energy_released_eV": {"HSE06": 1.14, "DD-r²SCAN": 1.49, "HISS": 1.35, "r²SCAN": 0.79}, "barrier_rests_on_an_extended_curve_in": "HSE06, DD-r²SCAN, HISS and r²SCAN", "barrier_on_the_curves_eV": {"HSE06": 0.0, "DD-r²SCAN": 0.03, "HISS": 0.01, "r²SCAN": 0.02}, "Marcus's_barrier_eV": {"HSE06": 0.0, "DD-r²SCAN": 0.01, "HISS": 0.0, "r²SCAN": 0.02}, "absorbed_light_that_frees_the_carrier_eV": {"HSE06": 2.44, "DD-r²SCAN": 2.83, "HISS": 2.73, "r²SCAN": 2.01}, "doubts_on_the_cross_section": "A value over 2.4e-14 cm² passes what s-wave scattering allows at 300 K, so it only shows that the capture is very fast.", "direct_multiphonon_cross_section_at_300_K_cm²": {"HSE06": 1.2e-12, "DD-r²SCAN": 4.8e-13, "HISS": 9.8e-13, "r²SCAN": 6.4e-13}, "its_range_among_the_hybrids_in_decades": 0.4, "in_HSE06": {"coupling_eV_per_u½Å": 0.029, "coupling_taken_at": "C_O–Y_Hf(+2)", "Sommerfeld_factor_at_300_K": 28.0, "coefficient_at_300_K_cm³_per_s": 1.1e-05, "cross_section_cm²": {"150 K": 2.7e-12, "450 K": 7.3e-13}, "its_activation_energy_near_300_K_eV": -0.03}}, "hole_capture": {"reaction": "C_O–Y_Hf(+2) + h⁺ → C_O–Y_Hf(+3)", "centre": "repulsive", "energy_released_eV": {"HSE06": 4.48, "DD-r²SCAN": 4.84, "HISS": 5.15, "r²SCAN": 3.67}, "barrier_on_the_curves_eV": {"HSE06": "over 2.5", "DD-r²SCAN": "over 2.5", "HISS": "over 2.5"}, "Marcus's_barrier_eV": {"HSE06": 2.29, "DD-r²SCAN": "over 2.5", "HISS": "over 2.5", "r²SCAN": 1.44}, "emitted_light_eV": {"HSE06": 3.17, "DD-r²SCAN": 3.5, "HISS": 3.76, "r²SCAN": 2.46}, "its_width_at_0_K_eV": {"HSE06": 0.49, "DD-r²SCAN": 0.5, "HISS": 0.51, "r²SCAN": 0.48}, "doubts_on_the_cross_section": "In HSE06 the capture releases over three times its relaxation energy, where one vibration gives far too little, and other routes usually take over.", "direct_multiphonon_cross_section_at_300_K_cm²": {"HSE06": "under 1e-24", "DD-r²SCAN": "under 1e-24", "HISS": "under 1e-24", "r²SCAN": "under 1e-24"}, "in_HSE06": {"coupling_eV_per_u½Å": 0.0083, "coupling_taken_at": "C_O–Y_Hf(+2)", "Sommerfeld_factor_at_300_K": 0.00048}}, "agreement_between_methods": {"the_level_lies": {"in the gap's upper half": "HSE06, DD-r²SCAN, HISS and r²SCAN"}, "the_lower_barrier_on_the_curves_is": {"the electron's": "HSE06, DD-r²SCAN, HISS and r²SCAN"}, "the_electron's_capture_is": {"inverted": "HSE06, DD-r²SCAN and HISS", "not inverted": "r²SCAN"}, "the_hole's_capture_is": {"inverted": "HSE06, DD-r²SCAN, HISS and r²SCAN"}, "range_of_λ_among_the_hybrids_as_percent_of_its_mean": 9}, "atoms_in_HSE06": {"orbital_that_takes_the_carrier": "By Löwdin's projections at x = 0.5 and one k-point, which can make like atoms differ, it has 54% on Zr4 (mostly d) and 11% on Hf1 (mostly d), and 6% on the half of the atoms that is furthest from the defect.", "bonds_and_near_distances_that_change_most_Å_from_+3_to_+2": ["Zr4–O12 2.404 → 2.923", "Zr3–O1 2.695 → 2.839", "Zr4–O11 2.011 → 2.146", "Zr4–O10 2.449 → 2.335", "O9–Y1 2.602 → 2.703", "O12–Hf2 2.234 → 2.169"], "columns": "atom | place at x = 0, in Å from the defect's middle | move to x = 1, in Å | moments at x = 0 and 1, in μB | Bader charges likewise", "nearest_atoms": ["O1 | 0.19 -0.45 0.37 | -0.05 -0.01 -0.19 | 0.00 0.04 | -1.31 -1.36", "C1 | -0.14 -1.27 -0.71 | -0.01 -0.08 -0.12 | 0.00 0.01 | 1.05 1.09", "Y1 | -0.92 1.63 0.24 | 0.03 -0.01 -0.01 | 0.00 0.06 | 2.28 2.26", "O2 | -1.39 -1.93 -0.55 | -0.02 -0.06 -0.08 | 0.00 0.00 | -1.28 -1.28", "O3 | 0.83 -2.35 -0.68 | 0.01 -0.03 -0.03 | 0.00 0.00 | -1.28 -1.29", "O4 | -1.72 3.22 -0.86 | 0.01 0.01 0.03 | 0.00 0.00 | -1.36 -1.37", "Hf1 | 2.24 -0.97 0.21 | -0.07 0.07 0.06 | 0.00 0.14 | 2.73 2.66", "O5 | -2.18 0.29 1.44 | 0.01 0.01 -0.01 | 0.00 0.00 | -1.38 -1.39", "O6 | 0.00 2.40 2.10 | -0.09 0.04 0.00 | 0.00 0.02 | -1.38 -1.39", "Zr1 | -1.13 -0.95 -2.68 | -0.02 -0.02 -0.06 | 0.00 0.00 | 2.61 2.59", "O7 | 1.00 2.36 -0.74 | 0.01 0.02 0.00 | 0.00 0.01 | -1.38 -1.39", "O8 | 0.39 0.10 3.63 | -0.05 -0.06 0.11 | 0.00 0.03 | -1.41 -1.43", "Zr2 | 1.64 1.54 -2.50 | 0.00 0.00 0.00 | 0.00 0.00 | 2.71 2.71", "Zr3 | -1.12 -1.06 2.64 | 0.00 0.01 0.01 | 0.00 0.04 | 2.74 2.72", "O9 | -2.63 2.96 1.69 | -0.06 0.03 0.03 | 0.00 0.00 | -1.39 -1.39", "O10 | 3.18 0.42 1.38 | 0.11 0.00 0.01 | 0.00 0.03 | -1.39 -1.41", "Zr4 | 1.82 1.73 2.94 | -0.09 -0.18 -0.21 | 0.00 0.48 | 2.72 2.33", "Zr5 | -1.04 4.10 2.62 | -0.01 0.01 0.01 | 0.00 0.01 | 2.74 2.73", "Zr6 | 4.30 -0.98 2.66 | 0.01 0.01 0.01 | 0.00 0.01 | 2.75 2.74", "O11 | 1.01 2.45 4.64 | 0.04 -0.05 -0.06 | 0.00 0.01 | -1.35 -1.37", "O12 | 3.48 2.94 4.20 | 0.16 0.13 0.15 | 0.00 0.01 | -1.40 -1.39", "Hf2 | 1.93 4.21 5.19 | 0.00 -0.07 -0.04 | 0.00 0.01 | 2.78 2.78"]}, "curves_in_HSE06": {"columns": "x | Q in u½Å | the cell's energy in eV above its own minimum, of C_O–Y_Hf(+3) | of C_O–Y_Hf(+2). Brackets mark a point that the curve leaves out, as one charge's electrons are changing their state there or before it, and a dash one that wasn't obtained.", "points": ["-1.15 | -4.81 | 2.669 | –", "-0.91 | -3.80 | 1.456 | –", "-0.64 | -2.70 | 0.646 | –", "-0.35 | -1.48 | 0.173 | (0.914)", "0.00 | 0.00 | 0.000 | (0.688)", "0.25 | 1.05 | 0.072 | 0.464", "0.50 | 2.09 | 0.272 | 0.229", "0.75 | 3.14 | 0.590 | 0.062", "1.00 | 4.19 | 1.021 | 0.000", "1.38 | 5.79 | 1.909 | 0.165", "1.72 | 7.20 | 2.945 | 0.620", "2.06 | 8.63 | 4.244 | 1.417", "2.41 | 10.08 | 5.846 | 2.615"]}, "host_crystal": {"primitive_cell_Å": ["0.0000 5.0511 0.0000", "-0.0077 0.0000 5.0781", "5.2654 0.0000 -0.0080"], "supercell_matrix": [[-2, 1, -1], [1, -2, -1], [-1, -2, 1]], "nearest_image_Å": 12.5, "means_over_directions_in_r²SCAN": {"optical_permittivity": 4.88, "static_permittivity": 23.6, "mean_longitudinal_optical_phonon_meV": 83}, "masses_of_one_band_and_valley_in_HSE06": {"electron": {"density_of_states": 1.8, "harmonic_mean": 1.8}, "hole": {"density_of_states": 2.5, "harmonic_mean": 1.7}}}, "notes_on_the_results": {"notes_with_values_in_HSE06_unless_they_name_another_method": ["In C_O–Y_Hf(+3), C has left its site.", "This C_O–Y_Hf(+2) lies 1.46 eV above the lowest that was found at that charge, which lies on site 4 of O's 4 kinds (2 Hf and 2 Zr at a mean 2.19 Å in the crystal). The level between the two charges' lowest states, which needs a change of site, is at 3.02 eV from the valence band's edge.", "In C_O–Y_Hf(+2), C has left its site.", "C_O–Y_Hf(+2) is never the lowest charge (a negative U), by at least 0.04 eV: +3 and +1 are equal at 2.98 eV from the valence band's edge, though their lowest states and its own aren't all on one kind of site."]}, "run_times": ["HSE06 relaxation and search for lower electronic states in our DFT code, 4 runs (144 atoms): 29 to 43 s each on one H100.", "HSE06 in our DFT code: both charges' relaxations, the points of both curves, and the searches for lower electronic states (144 atoms): 194 s on one H100.", "HSE06 relaxation of the perfect supercell, and band edges in the primitive cell, in our DFT code (144 atoms): 24 s on one H200.", "HSE06 electron–phonon couplings with the band edges in our DFT code (144 atoms): 137 s on one H100.", "DD-r²SCAN in our DFT code: both charges' relaxations, the points of both curves, and the searches for lower electronic states (144 atoms): 252 s on one H100.", "DD-r²SCAN relaxation of the perfect supercell, and band edges in the primitive cell, in our DFT code (144 atoms): 24 s on one H200.", "HISS in our DFT code: both charges' relaxations, the points of both curves, and the searches for lower electronic states (144 atoms): 286 s on one H100.", "HISS relaxation of the perfect supercell, and band edges in the primitive cell, in our DFT code (144 atoms): 34 s on one H200.", "r²SCAN in our DFT code: both charges' relaxations, the points of both curves, and the searches for lower electronic states (144 atoms): 1,113 s on 32 vCPUs (AMD EPYC 9755).", "r²SCAN relaxation of the perfect supercell, and band edges in the primitive cell, in our DFT code (144 atoms): 17 s on 32 vCPUs (AMD EPYC)."]}